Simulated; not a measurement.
{"formula": "K3Mo(PO4)2", "space_group": "P-3m1", "property": "magnetic ordering temperature, exchange couplings and magnons", "method": {"name": "r²SCAN+U (U = 2.7 eV on Mo) fit to collinear orders' energies, with a classical Monte Carlo", "program": "The DFT code and UppASD 6.0.2", "known_error": "On oxides and fluorides with a U it was mostly too low, and came within a quarter of the measured ordering temperature for 7 of 9 in our first test but only 1 of 11 in a second, where it gave 0.1 to 2 times the measured one, and it was far too high for a ferromagnetic iodide."}, "notes": ["These values belong to the calculated collinear order, which may well not be the real one, and another order would have others.", "The couplings are from the energies of collinear orders, with the relaxed crystal held. 6 runs were made, in cells of up to 28 atoms. The k-meshes have 24 to 36 points.", "They are fitted to E = −Σ J e·e over pairs of unit vectors, so a positive J favours parallel spins. There are 3 couplings, out to 9.3 Å, which take in those of longer bonds. They have as many terms as there are energies, so nothing tests the fit.", "The model leaves out anisotropy, which can hold a collinear order against a small gain.", "The Curie–Weiss temperature is much rougher than an ordering temperature, and can have the wrong sign where couplings compete.", "A coupling's neighbours are the number of such pairs that an atom of its first site has, on average.", "With the same couplings, quantum spins S would have mean-field and Curie–Weiss temperatures (S + 1)/S times as large as these classical ones.", "With a U the couplings and magnons may still be too strong. Classical spins order too low, which can hide that in the temperature.", "The remaining notes are on the crystal's structure and ground state.", "The gap in r²SCAN+U may be too narrow, but a U on Mo or W can also open a gap in a crystal that is really a metal.", "r²SCAN+U can choose the wrong magnetic order, or give one to a crystal that really has none."], "caution": "Some of these results are doubtful; see the notes after them.", "values": {"neel_temperature_K": null, "mean_field_temperature_K": null, "curie_weiss_temperature_K": -75, "model_keeps_the_order": false, "magnon_bandwidth_meV": null, "mean_spins_with_what_they_induce_μB": {"Mo": 3.0}, "chief_couplings": [{"pair": "Mo–Mo", "distance_Å": 5.5, "neighbours": 6, "spins": "67% opposed", "J_meV": -3.22}, {"pair": "Mo–Mo", "distance_Å": 7.5, "neighbours": 2, "spins": "opposed", "J_meV": 0.0}, {"pair": "Mo–Mo", "distance_Å": 9.3, "neighbours": 12, "spins": "33% opposed", "J_meV": 0.0}]}, "structure": {"cell": {"a": 5.499, "c": 7.501}, "sites": [["K", "1a", 0, 0, 0], ["K", "2d", "1/3", "2/3", 0.2779], ["Mo", "1b", 0, 0, 0.5], ["P", "2d", "1/3", "2/3", 0.7372], ["O", "2d", "1/3", "2/3", 0.9374], ["O", "6i", 0.1803, 0.8197, 0.6659]], "relaxed_in": "r²SCAN+U (U = 2.7 eV on Mo)", "starting_structure": "a calculated one from the Alexandria database"}, "ground_state": {"method": "r²SCAN+U", "program": "dft", "energy_above_hull_meV_per_atom": 0, "magnetic_order": "antiferromagnetic"}, "notes_on_the_results": {"notes": ["All of one atom's couplings add up to: Mo +6.45 meV. In such a sum each counts as positive where it favours this order. In the model, parallel spins lie 13 meV per spin above this order, with the structure held.", "Cooled in UppASD, the model ends in a spiral or canted state, 1.6 meV per spin below this order. That gain is 33.3% of the cooled state's energy. In that state the Mo–Mo pairs at 5.50 Å that are parallel in this order have a mean cosine of −0.50, and the Mo–Mo pairs at 5.50 Å that are opposed in this order have a mean cosine of −0.50.", "In a classical Monte Carlo (UppASD) the cooled state orders at 12 K, against 37 K in mean field. Since that state isn't the collinear order that was calculated, neither of its temperatures is given as a value. In one direction its order has next to no stiffness, since its layers or chains are hardly coupled or since couplings cancel, and a lone layer or chain of such spins never quite orders. So the Monte Carlo's figure is only an estimate: the temperature at which the order spreads across the finite sample that was simulated, or across one of its layers. Whether and where the real crystal orders would depend on its anisotropy and on quantum fluctuations, which are left out.", "The remaining notes are on the crystal's structure and ground state.", "A non-collinear magnetic order, of which none was calculated, is likely to be lower."]}, "run_times": {"this_property": ["r²SCAN+U single point, 4 runs (28 atoms, 24 k-points, spin-polarised): 5 to 14 s each on 16 vCPUs, summing to 34 s.", "r²SCAN+U single point, 2 runs (28 atoms, 36 k-points, spin-polarised): 25 to 26 s each on 4 vCPUs (Intel Xeon).", "UppASD, classical Heisenberg Monte Carlo temperature scan with the model's ground state (2 spins and 20 couplings per cell, supercells of some thousands of spins): 35 s on 16 vCPUs (Intel Xeon).", "Together these used 22 vCPU-minutes."]}}